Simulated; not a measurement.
{"formula": "ScAl2Sn", "space_group": "I4/mmm", "property": "Mössbauer parameters", "of": {"nucleus": "119Sn"}, "method": {"name": "r²SCAN", "program": "dft", "known_error": "In our tests its isomer shifts missed 27 measured ones by 0.12 mm/s on average, and its splittings were typically a quarter off, and too large for tin(II)."}, "notes": ["The parameters are for atoms at rest. Velocities are for the γ ray of 23.87 keV. The splitting has the sign of eQVzz, for the excited level's tabulated quadrupole moment Q of −132 mb (Stone, IAEA, INDC(NDS)-0833, 2021).", "The isomer shift is against CaSnO₃ or SnO₂, from the density at the nucleus by a straight line that is fitted to the measured shifts of 27 sites. How well it ranks similar crystals hasn't been tested.", "Spin–orbit coupling is left out, which can move the gradients at and beside Sn. In our tests it moved some heavy elements' by next to nothing, and Bi's in Bi₂Se₃ by over half.", "The remaining notes are on the crystal's structure and ground state.", "r²SCAN puts grey tin, the reference for Sn, about 0.1 eV per atom too far below white tin, the metal (against the real difference in Mehl et al., arXiv:2010.07168). So a metal's formation energy can be about 0.1 eV too high for each Sn atom, as our fit to measured intermetallics also finds, with a wide scatter. That changes its energy above the hull only where elemental Sn is a competing phase."], "structure": {"cell": {"a": 4.066, "c": 9.35}, "sites": [["Sc", "2a", 0, 0, 0], ["Al", "4d", 0, 0.5, 0.25], ["Sn", "2b", 0, 0, 0.5]], "relaxed_in": "r²SCAN", "starting_structure": "a calculated one from the Alexandria database"}, "values": {"sites": {"Sn": {"isomer_shift_mm_per_s": 2.16, "quadrupole_splitting_mm_per_s": -1.96, "Vzz_1e21_V_per_m2": 23.7, "asymmetry": 0, "Vzz_axis": "along c"}}}, "ground_state": {"method": "r²SCAN", "program": "dft", "energy_above_hull_meV_per_atom": 96, "magnetic_order": "none"}, "notes_on_the_results": {"notes": ["By Löwdin's projections, Sn's valence shell holds 1.38 s and 2.68 p electrons, of which the p orbital along the axis of Vzz holds 0.70 electrons, and the two across it 0.99 each on average. These counts move charge from anions to cations, so they compare only between sites with like neighbours, and to about 0.03 electron. In our tests such counts followed large changes of a gradient, but not always those of about 10%. In a few test crystals an s electron was worth about +3.6 mm/s of shift, and a p electron −0.4."]}, "run_times": {"this_property": ["r²SCAN single point with electric field gradients (4 atoms, 12,800 k-points): 6 s on 16 vCPUs (AMD EPYC).", "r²SCAN single point with electric field gradients (4 atoms, 4,800 k-points): 20 s on 4 vCPUs (Intel Xeon).", "r²SCAN single point (4 atoms, 3,087 k-points): 27 s on 4 vCPUs (Intel Xeon).", "Together these used 4.7 vCPU-minutes."]}}